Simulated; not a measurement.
{"formula": "Y9In3C2", "space_group": "P-3m1", "property": "orbital make-up of the electronic states", "method": {"name": "r²SCAN, with Löwdin's projections of the states", "program": "our DFT code", "known_error": "In our tests on 61 crystals, our DFT code and VASP agreed within 0.05 eV on a centre and 1 point on a share nine times in ten, but another choice of orbitals often changes a share by 10 to 60% of itself, and typically moves a centre by 0.1 eV, or by 0.3 for an early metal's d and 0.7 for a metal's p."}, "notes": ["Our DFT code projects the states on free atoms' orbitals, made orthogonal by Löwdin's method, and our own script averages over energy, so counts and shares are approximate.", "A shell's centre is the mean energy of the middle 80% of its filled states, over all its element's atoms, and its marks are the means around their 10% and 90% points. Its count includes its share of the bonds, so a formally empty shell has one too.", "Energies are from the Fermi level, and states are counted down to −17 eV. A shell may have gaps between its marks, so its centre is a mean and needn't be a level. Weight in a distant band can pull a mark far out, and the centre too.", "Densities of states are of both spins, and are converged to about 5%, except beside narrow peaks and in dips. Those at the Fermi level are averaged over about 0.1 eV, so beside a steep edge they take in its tail.", "The rest of the states lies in shells that aren't named, such as most elements' outer s, or in no orbital, as between the atoms. Most metals' empty p shells aren't projected on, so their neighbours' counts and shares take in part of that weight.", "The d shell of Y is wide enough to take in part of the neighbours' states, so its weight in the filled states and at the Fermi level can be too high.", "These states are calculated without spin–orbit coupling, which would split In 5p."], "values": {"filled_shells": {"Y 4d": {"electrons_per_atom": 2.0, "centre_eV": -1.97, "lower_mark_eV": null, "upper_mark_eV": -0.5}, "In 5s": {"electrons_per_atom": 1.2, "centre_eV": -5.76, "lower_mark_eV": -6.3, "upper_mark_eV": -4.5}, "In 5p": {"electrons_per_atom": 2.6, "centre_eV": -1.68, "lower_mark_eV": -3.2, "upper_mark_eV": -1.0}, "C 2p": {"electrons_per_atom": 3.3, "centre_eV": -2.67, "lower_mark_eV": -3.6, "upper_mark_eV": -1.6}}, "states_at_the_fermi_level_per_eV_per_atom": 0.49, "mean_states_per_eV_per_atom_in_ranges_from_the_fermi_level": {"−1.5 to 0 eV": 0.64, "−0.3 to 0 eV": 0.37, "0 to 0.3 eV": 0.75, "0 to 1.5 eV": 0.79}, "shares_at_the_fermi_level_percent": {"Y 4d": 94, "In 5p": 1, "C 2p": 1, "the rest": 4}, "states_at_the_fermi_level_per_eV_per_atom_of_its_element": {"Y 4d": 0.71, "In 5s": 0.001, "In 5p": 0.029, "C 2p": 0.019}}, "structure": {"cell": {"a": 6.94, "c": 8.508}, "sites": [["Y", "3e", 0.5, 0, 0], ["Y", "6i", 0.1704, 0.8296, 0.3287], ["In", "1a", 0, 0, 0], ["In", "2d", "1/3", "2/3", 0.6663], ["C", "2d", "1/3", "2/3", 0.1718]], "relaxed_in": "r²SCAN", "starting_structure": "a calculated one from the Alexandria database"}, "ground_state": {"method": "r²SCAN", "program": "our DFT code", "energy_above_hull_meV_per_atom": 1, "magnetic_order": "none"}, "notes_on_the_results": {"notes": ["Part of Y 4d lies far down, among the s bands, which pull its lower mark down to −5.8 eV, so that isn't given as a value.", "Within 1.5 eV of the Fermi level the density of states, per eV and atom and averaged over about 0.1 eV, is highest (1.64) at −1.15 eV. It stays above half of that from −1.33 to −0.83 eV. Within 1.5 eV of the Fermi level it is lowest (0.069) at −0.55 eV."]}, "run_times": {"this_property": ["Our DFT code, r²SCAN single point with density of states (14 atoms, 144 k-points, 968-point k-mesh for the density of states): 24 s on 16 vCPUs (AMD EPYC)."]}}